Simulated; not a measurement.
{"formula": "La2NiIr3Ge4", "space_group": "P-4m2", "property": "magnetic ground state among collinear orders", "method": {"name": "r²SCAN", "program": "dft", "known_error": "On metals of V to Ni other than oxides and halides in our tests, it told rightly whether a magnet has a net moment or is an antiferromagnet in 82 of 96, made strong magnets' net moments 14% too large on average, and gave moments to 13 of 22 that have no magnetic order. Its competing phases and elements may have used any of our builds. Put on one zero, their energies agreed within 0.13 meV per atom in nine of ten, but about one magnetic run in fifty ended in another state."}, "notes": ["The moments are spins alone, and a site's is that within a sphere whose radius is about 0.4 of its atom's shortest bond.", "A label such as Ir1 counts that element's sites, in the structure's order.", "The values with spin–orbit coupling rest on a further run, with no atom moved and the spins started along c. All the others leave it out.", "Plain r²SCAN's moments in the antiferromagnetic metals that we tested were about right where the measured ones are large, but 1 to 2 μB too high where those are about 2 μB or less. Plain r²SCAN also gives moments, small or large, to many metals that have no magnetic order."], "caution": "Some of these results are doubtful; see the notes after them.", "structure": {"cell": {"a": 4.29, "c": 10.066}, "sites": [["La", "2g", 0, 0.5, 0.2534], ["Ni", "1a", 0, 0, 0], ["Ir", "1b", 0.5, 0.5, 0], ["Ir", "2g", 0, 0.5, 0.6277], ["Ge", "1c", 0.5, 0.5, 0.5], ["Ge", "1d", 0, 0, 0.5], ["Ge", "2g", 0, 0.5, 0.8737]], "relaxed_in": "r²SCAN", "starting_structure": "a calculated one from the Alexandria database"}, "values": {"magnetic_order": "antiferromagnetic", "kind_of_order_is_decided_in_this_method": false, "net_moment_μB_per_formula_unit": 0.0, "site_moments_μB": {"Ni": [0.49, -0.49], "Ir1": [0.18, -0.18]}, "with_spin_orbit": {"sizes_of_spin_moments_μB": {"Ni": 0.45, "Ir": {"from": 0.01, "to": 0.16}}}, "without_it_on_the_same_k_points": {"sizes_of_spin_moments_μB": {"Ni": 0.47, "Ir": {"from": 0.01, "to": 0.17}}}, "list_of_orders": [{"order": "the ground state's order (spins opposed in none of the Ni–Ni pairs at 4.30 Å and all at 10.03 Å)", "energy_meV_per_magnetic_atom": -5.4}, {"order": "parallel spins", "energy_meV_per_magnetic_atom": 0}, {"order": "spins opposed in all of the Ni–Ni pairs at 4.30 Å and all at 10.03 Å (no moment on Ir)", "energy_meV_per_magnetic_atom": 1.2}, {"order": "spins opposed in all of the Ni–Ni pairs at 4.30 Å and none at 10.03 Å (no moment on Ir)", "energy_meV_per_magnetic_atom": 2.4}]}, "ground_state": {"method": "r²SCAN", "program": "dft", "energy_above_hull_meV_per_atom": 52}, "notes_on_the_results": {"notes": ["By their coarse meshes of k-points, the list's energies can be several meV off.", "The magnetic order is undecided, since the lowest states are too close to rank with confidence. One of them has a net moment of 0.6 μB per formula unit, and the values are for another. Spins are parallel out to 9.59 Å, and opposed in all of the Ni–Ni pairs at 10.07 Å and in all at 10.94 Å. The spins form alternating (001) layers, 10.1 Å apart. DFT often gives a metal weak moments that the real one lacks, so this one's may not be real.", "This is the lowest state found from ten collinear starts. The list's distances and energies, per Ni, are from rougher runs with fewer k-points, on the structure relaxed from parallel spins. With the two compared states relaxed and with the full k-points, this state lies 3.2 meV per Ni below parallel spins. The list leaves out the state without moments, which lies at +15.0."]}}